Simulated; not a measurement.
{"series": "CCHCH2CCCH2CHC* + O* → CCHCH2CCCHCHC* + OH*, on the clean faces of conductors", "what_changes": "the face", "about": "These values are gathered from the members' own records, and the series may have further members that aren't given here. A pair of members is compared in the methods that have both. The methods disagree on it if two put it in opposite orders, each by more than any stated margin, and it's otherwise too close to tell if one is within that margin. Signs are counted likewise. A percentage is null where the mean size is within the margin. Agreement between methods doesn't show that they're right.", "quantities": [{"quantity": "the reaction's energy, in eV", "methods_and_checks": ["Plane-wave PAW DFT. rev-vdW-DF2 made the structures and vibrations, from starts that learned potentials proposed, and r²SCAN+rVV10, optB88-vdW and RPBE are single points on those structures. optB88-vdW is close kin to rev-vdW-DF2, so their agreement shows little, and RPBE has no dispersion, so it binds large fragments too weakly. A star marks what is adsorbed. Each fragment is alone in its cell on a clean face, where a film that grows is crowded and rough. Energies are electronic, with no zero-point energy unless they say so. Against 9 binding energies of H, O and small molecules on Ru, Rh and Ir, derived from measurements, the mean absolute error was 0.33 eV (29% of the mean size) in rev-vdW-DF2, 0.49 (43%) in r²SCAN+rVV10, 0.33 (29%) in optB88-vdW and 0.29 (25%) in RPBE. In rev-vdW-DF2, all of them were too strong. RPBE's error is mostly that of NH₃ and two alkanes, which it binds too weakly or not at all. In rev-vdW-DF2, 7 differences between them of over 0.2 eV (0.61 on average) were 25% off, and 100% had the right sign. So rev-vdW-DF2 missed our pass mark (0.2 eV and 25%, with differences under 50% off and 85% right in sign). Trends between faces are barely tested. No measured case had a halogen, a precursor or a large ligand, or was on Mo or a compound."], "members": [{"member": "Ir(211)", "rev-vdW-DF2": -0.44, "r²SCAN+rVV10": -0.53, "optB88-vdW": -0.36, "RPBE": -0.49}, {"member": "Rh(211)", "rev-vdW-DF2": -0.63, "r²SCAN+rVV10": -0.75, "optB88-vdW": -0.61, "RPBE": -0.66}], "agreement": {"margin": 0.05, "all methods but RPBE": {"on_each_member's_sign": {"agree": 2, "disagree": 0}, "on_each_pair's_order": {"agree": 1, "disagree": 0}}, "all methods": {"on_each_member's_sign": {"agree": 2, "disagree": 0}, "on_each_pair's_order": {"agree": 1, "disagree": 0}}, "r²SCAN+rVV10 against rev-vdW-DF2": {"on_each_member's_sign": {"agree": 2, "disagree": 0}, "on_each_pair's_order": {"agree": 1, "disagree": 0}, "mean_difference": -0.105, "mean_absolute_difference_as_percent_of_the_mean_size": 19.6, "mean_absolute_difference_in_changes_between_members_as_percent_of_their_mean_size": 15.8}, "optB88-vdW against rev-vdW-DF2": {"on_each_member's_sign": {"agree": 2, "disagree": 0}, "on_each_pair's_order": {"agree": 1, "disagree": 0}, "mean_difference": 0.05, "mean_absolute_difference_as_percent_of_the_mean_size": 9.3, "mean_absolute_difference_in_changes_between_members_as_percent_of_their_mean_size": 31.6}, "RPBE against rev-vdW-DF2": {"on_each_member's_sign": {"agree": 2, "disagree": 0}, "on_each_pair's_order": {"agree": 1, "disagree": 0}, "mean_difference": -0.04, "mean_absolute_difference_as_percent_of_the_mean_size": 7.5, "mean_absolute_difference_in_changes_between_members_as_percent_of_their_mean_size": 10.5}}}, {"quantity": "the barrier, as the rise from the reactants to the highest of them, the top and the products, in eV", "methods_and_checks": ["Plane-wave PAW DFT. rev-vdW-DF2 made the structures and vibrations, from starts that learned potentials proposed, and r²SCAN+rVV10, optB88-vdW and RPBE are single points on those structures. optB88-vdW is close kin to rev-vdW-DF2, so their agreement shows little, and RPBE has no dispersion, so it binds large fragments too weakly. A star marks what is adsorbed. Each fragment is alone in its cell on a clean face, where a film that grows is crowded and rough. Energies are electronic, with no zero-point energy unless they say so. Against 15 barriers of small molecules on Ru, Rh, Ir and NiAl, derived from measurements (three are those of functionals that match molecular beams, one of them RPBE), the mean absolute error was 0.41 eV (46% of the mean size) in rev-vdW-DF2, 0.50 (55%) in r²SCAN+rVV10, 0.35 (39%) in optB88-vdW and 0.16 (18%) in RPBE. On average rev-vdW-DF2 put the 7 from the gas 0.56 eV (77%) too low, the 5 splittings on the surface 0.29 eV (31%) too low and the 3 recombinations 0.28 eV (22%) too high. In rev-vdW-DF2, 29 differences between them of over 0.2 eV (0.87 on average) were 58% off, and 86% had the right sign. So rev-vdW-DF2 missed our pass mark (0.2 eV and 25%, with differences under 50% off and 85% right in sign). RPBE met it. Trends between faces are barely tested. No measured case had a halogen, a precursor or a large ligand, or was on Mo or a silicide."], "members": [{"member": "Ir(211)", "rev-vdW-DF2": 1.11, "r²SCAN+rVV10": 1.19, "optB88-vdW": 1.13, "RPBE": 1.13}, {"member": "Rh(211)", "rev-vdW-DF2": 0.94, "r²SCAN+rVV10": 0.96, "optB88-vdW": 0.94, "RPBE": 1.03}], "agreement": {"margin": 0.05, "all methods but RPBE": {"on_each_member's_sign": {"agree": 2, "disagree": 0}, "on_each_pair's_order": {"agree": 1, "disagree": 0}}, "all methods": {"on_each_member's_sign": {"agree": 2, "disagree": 0}, "on_each_pair's_order": {"agree": 1, "disagree": 0}}, "r²SCAN+rVV10 against rev-vdW-DF2": {"on_each_member's_sign": {"agree": 2, "disagree": 0}, "on_each_pair's_order": {"agree": 1, "disagree": 0}, "mean_difference": 0.05, "mean_absolute_difference_as_percent_of_the_mean_size": 4.9, "mean_absolute_difference_in_changes_between_members_as_percent_of_their_mean_size": 35.3}, "optB88-vdW against rev-vdW-DF2": {"on_each_member's_sign": {"agree": 2, "disagree": 0}, "on_each_pair's_order": {"agree": 1, "disagree": 0}, "mean_difference": 0.01, "mean_absolute_difference_as_percent_of_the_mean_size": 1.0, "mean_absolute_difference_in_changes_between_members_as_percent_of_their_mean_size": 11.8}, "RPBE against rev-vdW-DF2": {"on_each_member's_sign": {"agree": 2, "disagree": 0}, "on_each_pair's_order": {"agree": 1, "disagree": 0}, "mean_difference": 0.055, "mean_absolute_difference_as_percent_of_the_mean_size": 5.4, "mean_absolute_difference_in_changes_between_members_as_percent_of_their_mean_size": 41.2}}}]}